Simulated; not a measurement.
{"formula": "CsMgUBr6", "space_group": "P-31c", "property": "Bader charges", "method": {"name": "r²SCAN+U (U = 1 eV on uranium), with Bader's analysis of the density", "program": "our DFT code", "known_error": "In our tests on over 100 crystals, our DFT code's and VASP's mean charges of an element differed by 0.01 e in the median, and by about 0.3 e at most, in perchlorates, where our DFT code's match a calculation with all the electrons."}, "notes": ["A Bader charge is not an oxidation state: in a salt it's usually smaller, and in an alloy it also counts how the atoms share the space.", "Our own script averages the atoms' charges, and gives any maximum of the density on a bond between two like atoms of a non-metal or metalloid to those atoms.", "The values leave out spin–orbit coupling.", "The remaining notes are on the crystal's structure and ground state.", "The ground state's moments on uranium are the spins alone, without the orbital moments that spin–orbit coupling brings. The real moments on uranium, and their order, may be quite different, or they may vanish.", "In our tests on UO₂, CeO₂ and CeF₃, the gap in r²SCAN+U was about 1 to 3 eV too narrow (against the measured gaps in Chen and Kaltsoyannis, J. Phys. Chem. C 126, 11426, 2022; Lukens et al., Chemical Science, 2023; and Itoh et al., Journal of Luminescence, 2009).", "With spin–orbit coupling a gap in r²SCAN+U is usually too narrow, so it needn't be nearer the real one than the gap without.", "r²SCAN+U can choose the wrong magnetic order, or give one to a crystal that really has none."], "caution": "The crystal's structure or ground state is in some doubt; see the notes after the results.", "structure": {"cell": {"a": 7.302, "c": 16.185}, "sites": [["Cs", "2b", 0, 0, 0], ["Mg", "2c", "1/3", "2/3", 0.25], ["U", "2d", "2/3", "1/3", 0.25], ["Br", "12i", 0.0239, 0.3811, 0.1513]], "relaxed_in": "r²SCAN+U (U = 1 eV on uranium)", "starting_structure": "a calculated one from the Alexandria database"}, "values": {"mean_charges_e": {"Cs": 0.89, "Mg": 1.72, "U": 2.03, "Br": -0.77}, "mean_basin_volumes_Å3": {"Cs": 40.7, "Mg": 6.1, "U": 23.1, "Br": 42.5}}, "ground_state": {"method": "r²SCAN+U", "program": "our DFT code", "energy_above_hull_meV_per_atom": 40, "magnetic_order": "ferromagnetic", "kind_of_order_is_decided_in_this_method": false}, "notes_on_the_results": {"notes": ["The basins leave out 13% of the cell, where the density is under 0.001 electrons per bohr³.", "The remaining notes are on the crystal's structure and ground state.", "The magnetic order is undecided, since the lowest states are too close to rank with confidence. The spins lie 7.3 Å or more apart and hardly couple, so they would be paramagnetic at all but the lowest temperatures."]}, "run_times": {"this_property": ["Our DFT code, r²SCAN+U single point with Bader charges (18 atoms, 75 k-points, spin-polarised): 62 s on 16 vCPUs (Intel Xeon)."]}}